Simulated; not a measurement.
{"film": "amorphous SiO₂ of ordinary density, built by bond switching", "guest": "Mn", "charge": "0", "method": "Plane-wave PAW DFT in our DFT code, at Γ, in fixed periodic cells with one added atom of the guest. Many starts were proposed by a learned potential, and r²SCAN found every structure here, with a cutoff of 330 eV, coarse grids and a held total spin. Energies are single points at those structures, with a free spin and the program's search for lower electronic states, in r²SCAN, r²SCAN+rVV10 and PBEsol at 570 eV, and in HSE06 and DD-PBE0 at 510 eV. (The cutoffs are smooth, and the program's warnings quote their upper ends, 10% higher.) Another method may prefer another site, spin or path than r²SCAN's. DD-PBE0 is PBE0 with 1/ε∞ of exact exchange, here 0.47. A full shell with a wide gap was tested for a magnetic state only in r²SCAN. There is no spin–orbit coupling, and no thermal or zero-point term. A cell's highest filled and lowest empty Kohn–Sham levels are given where they lie at the guest, shifted for its images, which can put them outside the gap.", "cells": "The film is modelled by 5 periodic cells, with no surface, which were chosen from 12 for a low energy and a wide gap. Each was built from chosen groups, with no dangling bond, by Wooten, Winer and Weaire's bond switching on our own rough springs, at a chosen 2.2 g/cm³, so its chemistry is assumed, and a deposited film has more defects. The learned potential PET-MAD-S 1.6 then relaxed each, with or without a brief anneal, and kept whichever of 50 or more local disturbances lowered it, and r²SCAN+rVV10 relaxed it to zero stress. This record uses 2 of them.", "check_against_measurements": "This film and charge haven't been checked. In the method's main check, which it missed, singly charged ions' barriers in SiO₂ and As₂Se₃ were about a quarter too low. Six looser comparisons were from 56% too low to 31% too high, and four disputed or doubtful measurements were missed by factors of 2 to 9.", "known_errors": "Cells' barriers scatter by a median 21% of their mean. A missed chain leaves a barrier too high, and a missed site too low. Searched twice as hard from another seed, 11 barriers under 2.8 eV moved by a mean of 7% (37% at worst). Higher ones are usually too high: 11 moved by a mean of 12% (39% at worst), mostly downwards. The RPA, at r²SCAN's structures, differed from 113 full shells' barriers by a mean of 4%, and VASP's r²SCAN from 14 barriers by 1%. In cells four times as large, 9 barriers at charge +1 moved by a mean of 1.4%, and 3 other saddles weren't found again. Real films have rarer and deeper traps, and other defects, than a few small cells do.", "film_alone": {"atoms_in_a_cell": {"Si": 36, "O": 72}, "density_g_per_cm3": 2.27, "r²SCAN_permittivity_at_Γ_as_a_median_of_three_cells": {"static": 3.81, "optical": 2.13}, "gap_at_Γ_eV": {"r²SCAN": 6.45, "r²SCAN+rVV10": 6.32, "PBEsol": 5.72, "HSE06": 7.55, "DD-PBE0": 10.63}}, "definitions": "A cell's barrier is the highest top on the lowest chain of hops found that takes the guest from its lowest site to a site at least 10 Å away, and counts from the lowest site. The search, in r²SCAN, pulled the guest from the low sites in many directions, ran elastic bands between some of them, converged the saddles that mattered, and relaxed to both sides of each. The other methods were run only at the first site and r²SCAN's one or two highest tops, so they can miss their own highest. It's that atom's own barrier, with no field and no other defect. The charge is the whole cell's, and the barrier has no correction for its images. The film's strain energy is that of its atoms as they stand, with the guest taken away, over the untouched film. Its lasting change compares the last site with the first, each emptied and relaxed. Two of the film's atoms count as bonded up to 0.33 Å over their covalent radii's sum, unless both are Si, Ge, B or P and they share two or more N, O or C neighbours. A bond is listed as broken or made only if their distance also changes by over 0.5 Å, and a metal's contacts with metals, Si or Ge aren't listed.", "this_charge's_mean_energy_over_the_stablest_at_mid-gap_eV": {"r²SCAN": 0.29, "HSE06": 0.88}, "mean_barrier_eV": {"r²SCAN": 1.32, "r²SCAN+rVV10": 1.28, "PBEsol": 1.31, "HSE06": 1.32, "DD-PBE0": 1.46}, "methods_spread_percent_of_r²SCAN's": 14, "methods_agree_on_the_cells'_order": true, "rates": {"about": "log₁₀ of the rate a second of such a move, from each method's mean barrier, with an assumed prefactor of 10¹³ a second, no field, and the film and the charge unchanged. An error of 0.2 eV is 1.5 powers of ten at 400 °C.", "100 °C": {"r²SCAN": -4.8, "r²SCAN+rVV10": -4.3, "PBEsol": -4.7, "HSE06": -4.8, "DD-PBE0": -6.7, "r²SCAN's_slowest_and_fastest_cells": [-11.0, 1.5]}, "400 °C": {"r²SCAN": 3.1, "r²SCAN+rVV10": 3.4, "PBEsol": 3.2, "HSE06": 3.1, "DD-PBE0": 2.1, "r²SCAN's_slowest_and_fastest_cells": [-0.3, 6.6]}}, "by_cell": {"cell 1": {"search": "5 paths that a learned potential proposed, 311 pulls (6 of them drawing together atoms of the film that had lost a bond) and 34 bands met 95 sites and 22 converged saddles, in 10,107 force calls, of which the last 3,571 gained little or nothing.", "barrier_eV": {"r²SCAN": 0.85, "r²SCAN+rVV10": 0.81, "PBEsol": 0.86, "HSE06": 0.86, "DD-PBE0": 1.06}, "r²SCAN": {"lowest_site": {"film's_bonds_changed": {"broken": {"Si–O": 1}}, "neighbours_Å": "O 1.88, O 2.16, Si 2.41", "guest's_Bader_charge_e": 1.09, "cell's_moment_μB": 5.0, "guest's_Hirshfeld_moment_μB": 4.66, "highest_filled_level": {"over_the_film's_valence_edge_eV": 2.97, "share_on_the_guest": 0.52}, "lowest_empty_level": {"over_the_film's_valence_edge_eV": 5.49, "share_on_the_guest": 0.81}, "film's_strain_energy_eV": 5.99, "atoms_within_3.6_Å_of_the_guest_xyz": "O -0.04 0.33 1.85; O -0.48 -2.08 -0.32; Si -0.66 2.29 -0.36; O 2.12 -2.09 -0.76; Si -1.56 -2.57 0.86; Si 0.76 -2.93 -1.03; O 0.02 3.20 0.85; Si -0.84 0.81 3.12; O -0.05 2.84 -1.77; O -2.83 -1.57 0.85; O -0.68 -2.47 2.19; O -2.25 2.72 -0.38"}, "highest_top": {"distance_from_the_lowest_site_Å": 6.2, "film's_bonds_changed_since_then": {"made": {"Si–O": 1}}, "neighbours_Å": "O 2.36", "guest's_Bader_charge_e": 0.3, "cell's_moment_μB": 5.0, "guest's_Hirshfeld_moment_μB": 4.89, "highest_filled_level": {"over_the_film's_valence_edge_eV": 5.06, "share_on_the_guest": 0.63}, "lowest_empty_level": {"over_the_film's_valence_edge_eV": 6.42, "share_on_the_guest": 0.5}, "film's_strain_energy_eV": 0.11, "atoms_within_3.6_Å_of_the_guest_xyz": "O -2.13 -0.72 0.73; O 0.41 -2.59 -0.69; O -2.08 -2.06 -1.46; O 3.16 0.50 -0.82; O -1.89 1.58 2.21; Si -2.85 0.43 1.66; O 2.77 0.47 1.85; Si -0.69 -2.77 -1.88; O 0.63 1.84 2.82; Si -3.01 -1.80 -0.16; O 1.87 -0.38 -3.00"}, "hops": [{"top_eV": 0.7, "neighbours_at_the_top_Å": "O 2.14, O 2.19, Si 2.38, O 2.47", "next_site_eV": 0.5, "neighbours_there_Å": "none (the nearest is O at 3.23)", "guest_moves_Å": 3.6, "film's_largest_move_Å": 1.1, "lesser_sites_passed": 1}, {"top_eV": 0.85, "neighbours_at_the_top_Å": "O 2.36", "next_site_eV": 0.6, "neighbours_there_Å": "none (the nearest is O at 2.72)", "guest_moves_Å": 6.3, "film's_largest_move_Å": 0.1, "lesser_sites_passed": 1}, {"top_eV": 0.85, "neighbours_at_the_top_Å": "O 2.62, Si 2.64", "next_site_eV": 0.7, "neighbours_there_Å": "O 2.11, O 2.28, Si 2.45", "guest_moves_Å": 2.6, "film's_largest_move_Å": 0.8, "lesser_sites_passed": 1}], "film's_bonds_changed_at_the_end": {"made": {"Si–O": 1}}, "lasting_change_in_the_film_eV": 0.0}}, "cell 2": {"search": "10 paths that a learned potential proposed, 209 pulls (6 of them drawing together atoms of the film that had lost a bond) and 40 bands met 75 sites and 15 converged saddles, in 9,739 force calls, until nothing was left to try.", "barrier_eV": {"r²SCAN": 1.78, "r²SCAN+rVV10": 1.74, "PBEsol": 1.77, "HSE06": 1.78, "DD-PBE0": 1.86}, "r²SCAN": {"lowest_site": {"film's_bonds_changed": {"broken": {"Si–O": 1}}, "neighbours_Å": "O 1.88, O 2.35, Si 2.46", "guest's_Bader_charge_e": 1.17, "cell's_moment_μB": 5.0, "guest's_Hirshfeld_moment_μB": 4.63, "highest_filled_level": {"over_the_film's_valence_edge_eV": 3.11, "share_on_the_guest": 0.44}, "lowest_empty_level": {"over_the_film's_valence_edge_eV": 5.73, "share_on_the_guest": 0.82}, "film's_strain_energy_eV": 5.39, "atoms_within_3.6_Å_of_the_guest_xyz": "O -0.76 -0.28 -1.70; O 1.97 1.24 -0.38; Si 1.77 -1.71 0.07; O -2.61 -1.31 0.64; O -1.07 2.78 0.70; O 0.21 2.83 -1.53; O -0.72 -2.44 2.02; Si -1.67 -1.25 -2.55; O 1.69 -2.49 -1.36; O -1.63 1.22 2.60; Si 3.30 0.60 0.35; Si 1.78 2.69 -1.11; O 3.27 -1.00 0.09; O 1.71 -2.94 1.17"}, "highest_top": {"distance_from_the_lowest_site_Å": 7.6, "film's_bonds_changed_since_then": {"made": {"Si–O": 1}}, "neighbours_Å": "O 2.48, Si 3.04", "guest's_Bader_charge_e": 0.44, "cell's_moment_μB": 5.0, "guest's_Hirshfeld_moment_μB": 4.98, "highest_filled_level": {"over_the_film's_valence_edge_eV": 4.46, "share_on_the_guest": 0.52}, "lowest_empty_level": {"over_the_film's_valence_edge_eV": 6.0, "share_on_the_guest": 0.63}, "film's_strain_energy_eV": 0.77, "atoms_within_3.6_Å_of_the_guest_xyz": "O 0.09 -1.86 -1.64; O 1.97 -2.11 0.01; Si 1.70 2.51 0.28; O 2.02 -0.70 2.25; O 0.70 0.72 -3.02; O -2.92 -0.42 1.27; O 0.19 3.19 0.43; O 1.98 2.21 -1.33; O 2.18 1.81 1.68; Si 1.02 -3.00 -0.93; Si 0.97 2.26 -2.58; Si 2.77 -1.81 1.37"}, "hops": [{"top_eV": 1.77, "neighbours_at_the_top_Å": "O 2.46, O 2.53", "next_site_eV": 1.37, "neighbours_there_Å": "none (the nearest is O at 3.03)", "guest_moves_Å": 5.0, "film's_largest_move_Å": 1.4}, {"top_eV": 1.69, "neighbours_at_the_top_Å": "O 2.18", "next_site_eV": 1.1, "neighbours_there_Å": "O 1.93, Si 2.46, O 2.58", "guest_moves_Å": 2.2, "film's_largest_move_Å": 1.2}, {"top_eV": 1.78, "neighbours_at_the_top_Å": "O 2.48, Si 3.04", "next_site_eV": 1.15, "neighbours_there_Å": "O 2.04, O 2.37, Si 2.48", "guest_moves_Å": 5.9, "film's_largest_move_Å": 1.3, "lesser_sites_passed": 2}], "film's_bonds_changed_at_the_end": {"made": {"Si–O": 1}}, "lasting_change_in_the_film_eV": 0.0}}}, "run_times": ["further relaxations at one charge, in r²SCAN at the searches' cutoff, in our DFT code, 2 runs (109 atoms): 129 to 137 s each on one H100.", "a stretch of the search for hops, in r²SCAN at the searches' cutoff, in our DFT code, 4 runs (109 atoms): 762 to 1,506 s each on one H100.", "searches for saddles and their ends with a learned potential, and not DFT, 4 runs (109 atoms): 427 to 528 s each on one shared H100.", "saddles from proposed paths, in r²SCAN at the searches' cutoff, in our DFT code, 2 runs (109 atoms): 190 to 236 s each on one H100.", "single points in r²SCAN, with the search for lower states, in our DFT code, 4 runs (108 to 109 atoms): 218 to 509 s each on 8 vCPUs (AMD EPYC 9755).", "single points in r²SCAN, then r²SCAN+rVV10, then PBEsol, with the search for lower states, in our DFT code, 6 runs (109 atoms): 198 to 239 s each on 8 vCPUs (AMD EPYC 9755).", "single points in HSE06, then DD-PBE0, with the search for lower states, in our DFT code, 6 runs (109 atoms): 31 to 49 s each on one H100.", "relaxations of the film with the guest taken out, in r²SCAN at the searches' cutoff, in our DFT code, 2 runs (108 atoms): 138 to 222 s each on 4 vCPUs (AMD EPYC 9755)."]}